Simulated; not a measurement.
{"formula": "ZrZn5", "space_group": "P6/mmm", "property": "electric field gradients and quadrupole couplings", "method": {"name": "r²SCAN", "program": "dft", "known_error": "In our tests on 74 crystals, 83 quadrupole couplings of various elements lay typically 10% from the measured ones, and within 25% four times in five, though small ones can be far off."}, "notes": ["The gradients are for atoms at rest. Vzz is the tensor's principal value of largest size. A coupling is the size of eQVzz/h, for the isotope's tabulated quadrupole moment Q (Stone, IAEA, INDC(NDS)-0833, 2021). A site's number counts its element's sites in the structure's order."], "caution": "Some of these results are doubtful; see the notes after them.", "values": {"sites": {"Zr": {"Vzz_1e21_V_per_m2": 3.61, "asymmetry": 0.0, "isotope": "91Zr", "quadrupole_coupling_size_MHz": 15.4, "highest_NQR_line_MHz": 4.61}, "Zn1": {"Vzz_1e21_V_per_m2": -1.65, "asymmetry": 0.0, "Vzz_axis": "along c", "isotope": "67Zn", "quadrupole_coupling_size_MHz": 4.87, "highest_NQR_line_MHz": 1.46}, "Zn2": {"Vzz_1e21_V_per_m2": -0.92, "asymmetry": 0.96, "Vzz_axis": "at right angles to c", "isotope": "67Zn", "quadrupole_coupling_size_MHz": 2.71, "highest_NQR_line_MHz": 0.721}}}, "structure": {"cell": {"a": 5.121, "c": 4.059}, "sites": [["Zr", "1a", 0, 0, 0], ["Zn", "2c", "1/3", "2/3", 0], ["Zn", "3g", 0.5, 0, 0.5]], "relaxed_in": "r²SCAN", "starting_structure": "a calculated one from the Alexandria database"}, "ground_state": {"method": "r²SCAN", "program": "dft", "energy_above_hull_meV_per_atom": 60, "magnetic_order": "none"}, "notes_on_the_results": {"notes": ["At Zr, a coarser mesh of k-points may change the gradient by up to a quarter, or by 0.04 × 10²¹ V/m² where it is small.", "Where the asymmetry is near 1, Vzz's sign and axis say little."]}, "run_times": {"this_property": ["r²SCAN single point with electric field gradients, 2 runs (6 atoms): 24 s (2,352 k-points) and 37 s (5,120 k-points) on 4 vCPUs (Intel Xeon)."]}}